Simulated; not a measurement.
{"about": "The threshold displacement energy is the least kinetic energy that one atom of a crystal has to be given for a defect to be left behind. It decides which ions and electrons damage the crystal in plasma etching, ion implantation and electron microscopy, and it depends strongly on the direction of the kick.", "case": "P, bonded to 4 Ga, in GaP (zinc blende structure), kicked in one direction (random direction 2, along [−0.08 −1 −0.75], 33° from pointing at a bonded neighbour)", "series": ["Displacing P, bonded to 4 Ga, in GaP (zinc blende structure), as the kick's direction (indexed in cubic axes) changes", "Displacing an atom X, bonded to 4 A, in crystals AX of the zinc blende structure, with the kick's direction fixed (random direction 2, along [−0.08 −1 −0.75], 33° from pointing at a bonded neighbour), as the crystal changes"], "method": "Born–Oppenheimer molecular dynamics in r²SCAN, in VASP (plane waves to 300 eV, the PAW files Ga, P, one mean-value k-point, no spin, and Gaussian smearing of 0.1 eV), in a cell of 144 atoms at the lattice constants of r²SCAN. One atom of the relaxed crystal is given the kick, and our own velocity Verlet integrator moves the atoms on VASP's forces. Friction on the half of the atoms that lie farthest from the kick stands in for the rest of the crystal. A trajectory ends once every atom is back on a site of its own element, though not necessarily its first one, or once the damage has stopped changing. What is left is then relaxed, and counts as damage if an atom is still out of place and the cell lies over 0.5 eV above the perfect one. The kick is raised in strides of 20%, or more while no atom gets far, and the first stride that leaves damage is halved. Where an atom first went over 1.8 bonds and came back, at under two thirds of the threshold, the kicks 9.5% on either side are tried too.", "limits": "The nuclei are classical and start at rest, with no thermal or zero-point motion, which would blur the threshold. The electrons stay in their lowest state without spin, so excited states and doping play no part. The cell as a whole is neutral, though a vacancy and an interstitial in it can take opposite charges. Damage counts as lasting if it's still there at the end, however small the barrier to its healing, so much of it may not survive at room temperature. A stronger kick doesn't always leave more damage, and a narrow window of damage can be missed between the kicks that were tried, or below them.", "tests_of_the_method": "The cell's size, the friction and the rules for ending a trajectory were tested without DFT, on 180 thresholds in eight classical models of Si, diamond, SiC, GaN, CdTe, quartz and MgO, against longer runs in cells of about 4,000 atoms with no friction, and with the damage relaxed in both. Of the thresholds for any damage, 60% were the same and 86% within 20%, but 8% differed by over a factor of 1.5, and those for a vacancy and an interstitial did about as well. In the same models a search in steps of 9.5% found a lower window of damage in a tenth of the cases, a median 30% lower. The PAW files' errors at short range are from two free atoms' energy in r²SCAN, in VASP at 400 eV, less that with all electrons, in PySCF. Of 24 relaxed vacancy–interstitial pairs that were drawn at random (in Al2O3, AlN, GaAs, Ge, MgO, Si3N4, SiC, SiGe, SiO2), and run for 0.5 ps at about 250 K, 24 lasted. ", "lab_check": "In tetrahedral semiconductors this method passed its check against measurements. It sets r²SCAN's least threshold for a vacancy and an interstitial, over 10 to 16 directions, against one study's least threshold for each atom, as measured by irradiation with electrons: Si in Si, 10.4 against 12.9 eV (−19%, Loferski and Rappaport, Phys. Rev. 111, 432 (1958)); Ge in Ge, 9.52 against 14.5 eV (−34%, Loferski and Rappaport, Phys. Rev. 111, 432 (1958)); C in diamond, 31.1 against 35 eV (−11%, Phys. Rev. B 14, 3690 (1976)); C in SiC (3C), 18 against 21 eV (−14%, Limoge, C. R. Physique 9, 370 (2008)); As in GaAs, 10.4 against 10 eV (+4%, Barry et al., IEEE Trans. Nucl. Sci. 37, 1726 (1990)); P in InP, 10.4 against 8 eV (+30%, Massarani and Bourgoin, Phys. Rev. B 34, 2470 (1986)); Ga in GaN, 23.7 against 19 eV (+25%, IEEE Trans. Nucl. Sci. (2002)). The median error is 19%, against a pass mark of 25%. Of the 13 pairs whose measured values differ by a factor of 1.5 or more, 11 are in the right order, against a mark of 80%, and the error in their log ratios is 32% of those ratios' size, against a mark of 50%. Our rule for an empty site was changed after InP's first results had been seen. That is 7 of the 14 atoms that were planned, and the rest were left out for their cost and their little use in chips. Indium in InP wasn't among them, as its two measurements disagree (3 to 4 eV, and 6.7), but our 10.4 eV is at least 55% over both, and with 6.7 the pairs' order would just miss its mark. Our damage may be among any element and has to last only a picosecond or less, whereas a measurement is put down to one element, and sees only defects that last far longer.", "crystal_in_r²SCAN": {"name": "GaP (zinc blende structure)", "axes_in_which_directions_are_indexed_Å": {"a": [5.467, 0.0, 0.0], "b": [0.0, 5.467, 0.0], "c": [0.0, 0.0, 5.467]}, "volume_per_atom_Å³": 20.42, "masses_Da": {"Ga": 69.72, "P": 30.97}, "shortest_distance_between_the_supercell's_images_Å": 15.9, "the_struck_atom's_bonds_Å": {"Ga": [2.37, 2.37, 2.37, 2.37]}, "the_struck_atom's_Bader_charge": -0.8, "mean_Bader_charges": {"Ga": 0.8, "P": -0.8}}, "direction": {"name": "random direction 2, along [−0.08 −1 −0.75], 33° from pointing at a bonded neighbour", "unit_vector": [-0.061, -0.8, -0.597], "atoms_near_its_line": [{"element": "Ga", "ahead_Å": 0.19, "aside_Å": 2.36}, {"element": "Ga", "ahead_Å": 1.99, "aside_Å": 1.28}, {"element": "P", "ahead_Å": 3.82, "aside_Å": 0.6}, {"element": "Ga", "ahead_Å": 4.01, "aside_Å": 2.11}]}, "threshold_displacement_energy_in_r²SCAN": {"for_any_lasting_damage": {"eV": 19.7, "between_eV": [18.8, 20.6]}, "for_a_vacancy_and_an_interstitial": {"eV": 19.7, "between_eV": [18.8, 20.6]}, "about": "Each is the middle of the two kicks that it lies between. The second needs an empty site: one that is left over when as many sites as possible are each given an atom of their own, within 0.8 of their shortest bond, or 0.65 for an atom of another element that has a nearer site. The second is usually sought up to three times the first, or 153 eV. The first also counts switched bonds and swapped atoms, if they cost over 0.5 eV. Either counts damage among any of the crystal's elements, and not only the struck one."}, "kicks_tried_in_r²SCAN": [{"kick_eV": 6.91, "outcome": "no damage: the crystal healed", "farthest_move_of_the_struck_atom_Å": 1.51, "most_kinetic_energy_of_another_atom_eV": 1.7, "fs": 161, "steps": 46, "drift_in_energy_as_percent_of_the_kick": 0.6}, {"kick_eV": 9.95, "outcome": "no damage: the crystal healed", "farthest_move_of_the_struck_atom_Å": 2.09, "most_kinetic_energy_of_another_atom_eV": 2.3, "fs": 199, "steps": 58, "drift_in_energy_as_percent_of_the_kick": 0.3}, {"kick_eV": 11.9, "outcome": "no damage: the crystal healed", "farthest_move_of_the_struck_atom_Å": 2.4, "most_kinetic_energy_of_another_atom_eV": 2.7, "fs": 227, "steps": 63, "drift_in_energy_as_percent_of_the_kick": 0.1}, {"kick_eV": 14.3, "outcome": "no damage: the crystal healed", "farthest_move_of_the_struck_atom_Å": 2.73, "most_kinetic_energy_of_another_atom_eV": 3.1, "fs": 246, "steps": 68, "drift_in_energy_as_percent_of_the_kick": 0.1}, {"kick_eV": 17.2, "outcome": "no damage: the crystal healed", "farthest_move_of_the_struck_atom_Å": 3.75, "most_kinetic_energy_of_another_atom_eV": 3.5, "fs": 392, "steps": 115, "drift_in_energy_as_percent_of_the_kick": -0.1}, {"kick_eV": 18.8, "outcome": "no damage: the crystal healed, after 2 P atoms had changed places", "farthest_move_of_the_struck_atom_Å": 5.6, "most_kinetic_energy_of_another_atom_eV": 3.8, "fs": 596, "steps": 152, "drift_in_energy_as_percent_of_the_kick": -1.8}, {"kick_eV": 20.6, "outcome": "damage (empty sites: 1 P; atoms between sites or sharing one: 1 Ga and 1 P)", "farthest_move_of_the_struck_atom_Å": 6.0, "most_kinetic_energy_of_another_atom_eV": 4.0, "stored_energy_eV": 7.32, "fs": 978, "steps": 219, "drift_in_energy_as_percent_of_the_kick": -1.8}], "course_of_the_weakest_damaging_kick_in_r²SCAN": {"kick_eV": 20.6, "columns": ["fs", "the struck atom's distance from its site, Å", "its kinetic energy, eV", "the cell's potential energy, eV"], "rows": [[4.0, 0.45, 19.12, 1.47], [5.03, 0.56, 18.2, 2.38], [8.32, 0.89, 14.06, 6.28], [12.14, 1.21, 10.49, 8.5], [17.69, 1.6, 11.1, 5.57], [26.01, 2.17, 9.05, 7.62], [39.56, 2.96, 4.91, 11.45], [58.49, 3.71, 2.54, 12.25], [86.59, 4.51, 1.54, 14.58], [133.3, 5.38, 0.53, 15.99], [193.9, 5.32, 0.52, 13.43], [289.72, 5.71, 0.07, 13.8], [435.67, 5.33, 0.63, 12.77], [654.67, 5.29, 0.12, 11.95], [977.89, 5.1, 0.11, 10.37]], "highest_potential_energy": {"eV": 16.38, "as_percent_of_the_kick": 79, "fs": 154.2, "the_struck_atom's_distance_from_its_site_Å": 5.46}, "most_kinetic_energy_of_another_atom": {"element": "Ga", "eV": 4.0, "fs": 20.4}, "closest_approaches_Å": {"Ga–Ga": 2.42, "Ga–P": 1.67, "P–P": 1.9}, "error_of_the_PAW_files_for_two_free_atoms_that_close_as_percent_of_the_kick": {"Ga–P": 1.8, "P–P": -0.2}}, "what_it_leaves_in_r²SCAN": {"kick_eV": 20.6, "the_struck_atom_ends": "sharing a site of Ga with an atom of Ga, 5.5 Å from its start", "empty_sites": [{"element": "P", "from_the_struck_atom's_site_Å": 0.0}], "atoms_out_of_place": 2, "those_atoms": [{"atom": "the struck P (number 1)", "moved_Å": 5.46, "nearest_site": "Ga", "from_that_site_Å": 1.45, "from_the_nearest_empty_site_or_its_periodic_image_Å": 5.46, "shares_that_site_with_number": 60, "neighbours_Å": [["P", 2.18], ["P", 2.19], ["Ga", 2.23]]}, {"atom": "another Ga (number 60)", "moved_Å": 0.92, "nearest_site": "Ga", "from_that_site_Å": 0.92, "from_the_nearest_empty_site_or_its_periodic_image_Å": 4.44, "shares_that_site_with_number": 1, "neighbours_Å": [["P", 2.23], ["P", 2.25], ["P", 2.27]]}], "atoms_that_took_a_like_atom's_site": 0, "stored_energy_eV": 7.32, "stored_as_percent_of_the_kick": 36}, "energies_by_method": {"about": "Single points in VASP, without spin, on the r²SCAN structures from the kick of 20.6 eV, each less the perfect cell's energy in the same method. They show how far the methods agree on the energies behind the threshold, and aren't thresholds themselves.", "potential_energy_of_its_highest_frame": {"r²SCAN": {"eV": 16.38}, "PBEsol": {"eV": 14.34, "percent_over_r²SCAN": -12.5}, "RPBE": {"eV": 14.94, "percent_over_r²SCAN": -8.8}, "HSE06": {"eV": 16.73, "percent_over_r²SCAN": 2.2}, "with_other_settings": {"r²SCAN on four k-points": {"eV": 16.3, "percent_over_r²SCAN": -0.5}}, "the_methods_agree_on_its_sign": true}, "energy_stored_in_the_relaxed_damage": {"r²SCAN": {"eV": 7.32}, "PBEsol": {"eV": 6.25, "percent_over_r²SCAN": -14.6}, "RPBE": {"eV": 6.34, "percent_over_r²SCAN": -13.4}, "HSE06": {"eV": 7.38, "percent_over_r²SCAN": 0.8}, "with_other_settings": {"r²SCAN on four k-points": {"eV": 7.3, "percent_over_r²SCAN": -0.2}}, "the_methods_agree_on_its_sign": true}, "spin": "In r²SCAN, a start from parallel moments on the atoms around the damage finds no lower state with spin."}, "projectiles_from_r²SCAN's_threshold_for_any_damage": {"about": "The least energy with which each could hand a free atom of this element 19.7 eV, in one head-on collision. These aren't a real ion's thresholds: it loses energy on its way in and pushes on several atoms at once, but in a compound can hand on more by way of another element's atom.", "ions_eV": {"H": 161.0, "He": 48.6, "B": 25.7, "F": 20.9, "Ar": 20.0, "As": 23.8, "Xe": 31.9}, "electron_keV": 227.0}, "structures": {"about": "Lengths are in Å, positions are Cartesian, and atoms are counted from 0.", "primitive_cell": {"symbols": ["Ga", "P"], "cell": [[0.0, 2.7334, 2.7334], [2.7334, 0.0, 2.7334], [2.7334, 2.7334, 0.0]], "positions": [[5.4668, 5.4668, 5.4668], [1.3667, 1.3667, 1.3667]]}, "struck_atom_of_the_primitive_cell": 1, "supercell_in_primitive_vectors": [[-5, 2, 2], [-2, 5, -1], [2, 1, -5]], "struck_atom_of_the_supercell": {"number": 1, "starts_at": [15.034, -9.567, -1.367]}, "supercell_after_the_kick_of_20.6_eV": {"symbols": ["Ga", "P", "Ga", "P", "Ga", "P", "Ga", "P", "Ga", "P", "Ga", "P", "Ga", "P", "Ga", "P", "Ga", "P", "Ga", "P", "Ga", "P", "Ga", "P", "Ga", "P", "Ga", "P", "Ga", "P", "Ga", "P", "Ga", "P", "Ga", "P", "Ga", "P", "Ga", "P", "Ga", "P", "Ga", "P", "Ga", "P", "Ga", "P", "Ga", "P", "Ga", "P", "Ga", "P", "Ga", "P", "Ga", "P", "Ga", "P", "Ga", "P", "Ga", "P", "Ga", "P", "Ga", "P", "Ga", "P", "Ga", "P", "Ga", "P", "Ga", "P", "Ga", "P", "Ga", "P", "Ga", "P", "Ga", "P", "Ga", "P", "Ga", "P", "Ga", "P", "Ga", "P", "Ga", "P", "Ga", "P", "Ga", "P", "Ga", "P", "Ga", "P", "Ga", "P", "Ga", "P", "Ga", "P", "Ga", "P", "Ga", "P", "Ga", "P", "Ga", "P", "Ga", "P", "Ga", "P", "Ga", "P", "Ga", "P", "Ga", "P", "Ga", "P", "Ga", "P", "Ga", "P", "Ga", "P", "Ga", "P", "Ga", "P", "Ga", "P", "Ga", "P", "Ga", "P"], "cell": [[10.9336, -8.2002, -8.2002], [10.9336, -8.2002, 8.2002], [-10.9336, -8.2002, 8.2002]], "positions": [[19.12, -5.46, 2.73], [17.61, -14.3, -2.24], [19.09, -8.2, 5.44], [14.99, -12.37, 1.32], [19.1, -10.93, 8.21], [15.04, -15.05, 4.09], [21.75, -8.23, 8.25], [17.74, -12.31, 4.07], [19.29, -13.61, 10.83], [15.03, -17.76, 6.84], [13.66, -2.72, -0.01], [9.58, -6.83, -4.09], [13.68, -5.45, 2.71], [9.56, -9.55, -1.36], [16.39, -2.7, 2.74], [12.33, -6.78, -1.41], [13.69, -8.21, 5.45], [9.57, -12.29, 1.36], [16.39, -5.48, 5.45], [12.51, -9.5, 1.15], [13.68, -10.94, 8.22], [9.49, -15.04, 4.16], [16.38, -8.21, 8.22], [12.34, -12.32, 4.06], [19.12, -5.47, 8.21], [15.04, -9.58, 4.06], [13.53, -13.7, 10.86], [9.57, -17.74, 6.84], [16.43, -10.94, 11.01], [12.3, -15.01, 6.83], [18.99, -8.22, 11.05], [15.04, -12.3, 6.83], [13.46, -16.52, 13.66], [9.62, -20.47, 9.62], [10.95, -2.71, 2.73], [6.82, -6.83, -1.36], [8.43, -8.34, 5.42], [4.1, -12.28, 1.38], [10.97, -5.48, 5.46], [6.83, -9.53, 1.4], [13.67, -2.74, 5.48], [9.65, -6.84, 1.3], [8.25, -10.9, 8.23], [4.09, -14.99, 4.13], [11.01, -8.22, 8.23], [6.83, -12.27, 4.1], [13.68, -5.48, 8.23], [9.75, -9.64, 3.99], [16.4, -2.72, 8.22], [12.33, -6.84, 4.07], [11.01, -10.92, 11.05], [6.79, -14.99, 6.86], [13.68, -8.22, 11.02], [9.56, -12.28, 6.81], [16.4, -5.45, 10.95], [12.34, -9.58, 6.83], [10.89, -13.68, 13.68], [6.62, -17.9, 9.31], [13.92, -10.97, 14.04], [9.5, -15.05, 9.54], [4.55, -5.58, 5.51], [1.36, -9.54, 1.36], [8.24, -2.65, 5.41], [4.08, -6.81, 1.38], [10.94, 0.02, 5.48], [6.83, -4.1, 1.4], [5.5, -8.15, 8.13], [1.35, -12.24, 4.1], [8.34, -5.48, 8.28], [4.08, -9.53, 4.14], [10.94, -2.73, 8.19], [7.16, -6.9, 3.99], [8.21, -8.2, 10.93], [4.11, -12.27, 6.84], [10.97, -5.46, 10.97], [6.9, -9.55, 6.8], [13.67, -2.69, 10.93], [9.65, -6.87, 6.85], [8.2, -10.93, 13.68], [4.12, -14.99, 9.54], [10.96, -8.19, 13.68], [6.86, -12.24, 9.59], [13.65, -5.39, 13.63], [9.64, -9.56, 9.63], [10.96, -10.89, 16.41], [6.8, -15.06, 12.25], [5.08, 0.09, 5.86], [1.3, -4.09, 1.33], [8.15, 2.75, 5.49], [4.1, -1.39, 1.42], [2.48, -5.5, 8.38], [-1.48, -9.58, 4.03], [5.04, -2.9, 7.72], [1.28, -6.86, 4.08], [8.11, -0.03, 8.18], [3.89, -4.05, 4.01], [2.73, -8.22, 10.95], [-1.42, -12.32, 6.83], [5.46, -5.48, 10.91], [1.21, -9.65, 6.86], [8.07, -2.73, 10.81], [3.68, -7.01, 7.04], [10.86, -0.02, 10.9], [7.03, -4.12, 6.81], [5.46, -8.2, 13.67], [1.37, -12.28, 9.56], [8.17, -5.48, 13.65], [4.11, -9.54, 9.54], [10.81, -2.76, 13.62], [6.86, -6.83, 9.55], [8.2, -8.19, 16.39], [4.1, -12.29, 12.3], [10.98, -5.44, 16.36], [6.84, -9.55, 12.31], [8.22, -10.93, 19.13], [4.1, -15.04, 15.04], [5.48, 5.49, 5.48], [1.4, 1.35, 1.42], [3.09, 0.09, 7.83], [-1.37, -4.1, 4.11], [5.5, 2.81, 8.24], [1.51, -1.41, 4.3], [-0.09, -5.47, 11.0], [-4.13, -9.57, 6.83], [2.75, -2.73, 10.85], [-1.41, -6.85, 6.84], [5.46, -0.04, 10.83], [1.31, -4.14, 6.87], [2.75, -5.47, 13.65], [-1.47, -9.58, 9.65], [5.45, -2.73, 13.65], [1.21, -6.92, 9.69], [2.73, -8.19, 16.39], [-1.32, -12.27, 12.3], [5.46, -5.46, 16.41], [1.37, -9.57, 12.33], [5.45, -8.15, 19.17], [1.38, -12.31, 15.05], [0.16, -0.02, 10.8], [-4.11, -4.1, 6.84], [0.08, -2.78, 13.66], [-4.12, -6.83, 9.59], [-0.06, -5.47, 16.38], [-4.3, -9.51, 12.52]]}}, "run_times": ["r²SCAN relaxation of the crystal's own cell in VASP (2 atoms): 31 s on 16 vCPUs (AMD EPYC).", "r²SCAN relaxation in VASP (144 atoms): 185 s on 32 vCPUs (AMD EPYC).", "a leg of a r²SCAN trajectory in VASP, 10 runs (144 atoms): 406 to 3,667 s each on 32 vCPUs (AMD EPYC, Intel Xeon).", "r²SCAN relaxation after a trajectory, in VASP (144 atoms): 1,058 s on 32 vCPUs (AMD EPYC).", "single points in VASP (r²SCAN, PBEsol, RPBE), 3 runs (144 atoms): 117 to 186 s each on 32 vCPUs (AMD EPYC, Intel Xeon).", "single point in VASP (r²SCAN), 4 runs (144 atoms): 256 to 541 s each on 32 vCPUs (AMD EPYC).", "single points in VASP (r²SCAN, HSE06), 3 runs (144 atoms): 1,074 to 1,673 s each on 32 vCPUs (AMD EPYC, Intel Xeon).", "r²SCAN single point in VASP, with Bader's charges by critic2 (144 atoms): 121 s on 32 vCPUs (AMD EPYC)."]}